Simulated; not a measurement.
{"material": "amorphous AlNbO₄ on monolayer WS₂", "family": "amorphous insulators on monolayer channels", "design": {"channel": "WS2", "host": "Al", "guest": "Nb", "share": 0.5, "nitrogen": 0}, "what": "one cell of amorphous AlNbO₄", "formula": "Al18Nb18O72", "method": "Quenched from the melt with the learned potential PET-MAD, which also gave the vibrations, and relaxed with its cell in r²SCAN (our DFT code). The gap with vibrations is from one snapshot, so its difference from the gap at rest is noisy. A gap is at Γ. It passes over one filled level for every 20 anions, and up to as many empty ones that are spread over fewer than ten atoms. Our DFT code is version 0.2.0, and VASP is version 6.6.1, in our patched build r10. PET-MAD gives forces in two ways, as the gradient of its energy and by a quicker direct prediction, which needn't agree with it. This cell was quenched with the gradient, and the glasses in the method's own check against measurements with the direct forces. The optical permittivity is from r²SCAN in VASP.", "check_against_measurements": {"summary": "This method failed its check, against 20 barriers for holes by photoemission on MoS₂ and WS₂ of one or more layers. A change of insulator was 1.31 eV off (root mean square), where 0.5 was allowed and predicting no change gives 1.28. The values were 1.0 eV off, and the worst, one each of TiO₂ and ZnO, 2.5 eV. Three changes of channel on silica were 0.95 eV off, against 0.57. Six conduction edges by internal photoemission were from 0.4 eV too low to 1.4 eV too high. These figures are from before hydrogen was tethered to the anions in the melt. The channel's gap, which the barrier for electrons subtracts, is unchecked, as are the density, the permittivity and the bonds.", "properties": {}}, "caveats": ["By our own rule, a cell is partly crystallised if its cations' strongest Bragg peak is over half a perfect crystal's. Glassy ones have 0.15 to 0.4 of it, and some lie between.", "The hybrid's gaps of these glasses can miss those of real films by about 2 eV either way. Silica's is 9.9 eV against a measured 8.9 (Afanas'ev and Stesmans, 2000)."], "quench_ps": 14.4, "partly_crystallised": false, "density_g_cm3": 3.4, "optical_permittivity_zz": 3.284, "gap_ev": {"r2scan": 3.914, "hse06": 5.003, "dielectric_dependent_pbe0": 6.284, "dielectric_dependent_pbe0_with_vibrations": 6.013}, "cations": {"Al": {"anions_around": 4.333, "median_bond_angstrom": 1.785}, "Nb": {"anions_around": 5.222, "median_bond_angstrom": 1.925}}, "largest_force_left_ev_angstrom": 0.031, "structure_from_learned_potential": {"lattice_angstrom": [[11.77, 0.0, 0.0], [0.0, 11.77, 0.0], [0.0, 0.0, 11.77]], "sites_fractional": [["O", 0.9335, 0.1472, 0.6542], ["O", 0.3261, 0.1007, 0.0218], ["Al", 0.173, 0.4693, 0.7017], ["O", 0.7422, 0.2689, 0.2146], ["O", 0.0471, 0.7505, 0.5698], ["O", 0.3497, 0.7978, 0.006], ["O", 0.4379, 0.3327, 0.5258], ["O", 0.5524, 0.3687, 0.3145], ["O", 0.3965, 0.5671, 0.0634], ["Nb", 0.6652, 0.9175, 0.8293], ["O", 0.8015, 0.037, 0.195], ["Nb", 0.038, 0.1374, 0.0216], ["O", 0.5789, 0.4045, 0.0677], ["O", 0.428, 0.4133, 0.8808], ["O", 0.1556, 0.2006, 0.9458], ["O", 0.895, 0.598, 0.5216], ["O", 0.665, 0.4718, 0.5041], ["O", 0.0483, 0.4013, 0.2925], ["Nb", 0.8846, 0.6876, 0.2293], ["O", 0.3519, 0.0857, 0.2984], ["O", 0.9637, 0.9664, 0.5012], ["O", 0.3595, 0.2023, 0.8003], ["Nb", 0.4436, 0.5374, 0.7674], ["Al", 0.2993, 0.4077, 0.5002], ["Nb", 0.594, 0.2992, 0.1824], ["Al", 0.9197, 0.578, 0.6737], ["O", 0.2393, 0.5737, 0.2458], ["O", 0.7589, 0.1071, 0.5037], ["Nb", 0.9154, 0.1127, 0.5016], ["O", 0.5702, 0.3992, 0.7274], ["Nb", 0.6941, 0.929, 0.1553], ["Nb", 0.0713, 0.6232, 0.4836], ["Nb", 0.0981, 0.516, 0.1757], ["Al", 0.8532, 0.1755, 0.2194], ["Al", 0.6329, 0.061, 0.5758], ["O", 0.2009, 0.9339, 0.5521], ["O", 0.8102, 0.8628, 0.8571], ["O", 0.4354, 0.6659, 0.8449], ["O", 0.5874, 0.2021, 0.9037], ["Al", 0.6646, 0.4898, 0.6584], ["O", 0.0191, 0.6327, 0.3322], ["O", 0.6786, 0.7036, 0.5009], ["Nb", 0.3614, 0.8445, 0.8361], ["Al", 0.9458, 0.8214, 0.8249], ["O", 0.9515, 0.5922, 0.1244], ["O", 0.268, 0.9684, 0.8449], ["O", 0.1414, 0.0066, 0.3414], ["Al", 0.2569, 0.1183, 0.8654], ["Al", 0.4755, 0.0084, 0.3498], ["O", 0.6892, 0.0232, 0.7204], ["Al", 0.3184, 0.8314, 0.5344], ["O", 0.766, 0.7837, 0.1657], ["O", 0.5345, 0.1052, 0.449], ["Al", 0.4362, 0.4296, 0.0296], ["O", 0.6304, 0.793, 0.7341], ["O", 0.5385, 0.1648, 0.6521], ["O", 0.215, 0.3466, 0.6216], ["O", 0.2061, 0.5283, 0.4662], ["Nb", 0.5078, 0.2561, 0.794], ["Nb", 0.0978, 0.9098, 0.2259], ["O", 0.0833, 0.1928, 0.4926], ["O", 0.2194, 0.7326, 0.8172], ["O", 0.9431, 0.2226, 0.1109], ["O", 0.2415, 0.3172, 0.3897], ["O", 0.5921, 0.9162, 0.5455], ["O", 0.3134, 0.5263, 0.6789], ["Nb", 0.3315, 0.6379, 0.3768], ["Al", 0.533, 0.422, 0.4477], ["O", 0.7962, 0.5113, 0.7088], ["O", 0.1675, 0.6359, 0.0491], ["O", 0.497, 0.9176, 0.8592], ["O", 0.3764, 0.9285, 0.4322], ["O", 0.3868, 0.825, 0.6716], ["Nb", 0.1088, 0.2609, 0.332], ["O", 0.4048, 0.7102, 0.2544], ["Al", 0.7605, 0.5873, 0.4585], ["Al", 0.1842, 0.2008, 0.6075], ["O", 0.9661, 0.6784, 0.7766], ["Al", 0.0109, 0.0749, 0.7579], ["O", 0.2076, 0.8103, 0.1975], ["Al", 0.0631, 0.8946, 0.589], ["O", 0.9639, 0.8317, 0.259], ["O", 0.0553, 0.5224, 0.6241], ["O", 0.5554, 0.5971, 0.6614], ["O", 0.4307, 0.7236, 0.4902], ["Nb", 0.1101, 0.6615, 0.8942], ["O", 0.1262, 0.5095, 0.8357], ["O", 0.1739, 0.1974, 0.2001], ["Nb", 0.3425, 0.1752, 0.1524], ["O", 0.222, 0.7357, 0.4476], ["O", 0.0755, 0.9998, 0.0961], ["O", 0.1493, 0.1307, 0.7356], ["O", 0.5718, 0.9429, 0.2554], ["O", 0.3018, 0.1371, 0.5335], ["O", 0.513, 0.163, 0.1683], ["O", 0.1286, 0.4137, 0.0785], ["Al", 0.2609, 0.0254, 0.4331], ["O", 0.3708, 0.3282, 0.1189], ["O", 0.6599, 0.9483, 0.0064], ["Al", 0.4437, 0.185, 0.5354], ["O", 0.4111, 0.508, 0.4312], ["O", 0.0104, 0.9246, 0.729], ["O", 0.9586, 0.0874, 0.8961], ["Nb", 0.5653, 0.7683, 0.5859], ["O", 0.7878, 0.5993, 0.3135], ["O", 0.9398, 0.1813, 0.342], ["Nb", 0.3177, 0.6911, 0.1131], ["O", 0.0263, 0.7907, 0.9454]]}, "structure_after_r2scan": {"lattice_angstrom": [[11.75, -0.179, -0.023], [-0.179, 11.925, -0.044], [-0.023, -0.044, 11.538]], "sites_fractional": [["O", 0.936, 0.1476, 0.6592], ["O", 0.3283, 0.0951, 0.021], ["Al", 0.1688, 0.4691, 0.6997], ["O", 0.7423, 0.268, 0.1984], ["O", 0.0433, 0.7517, 0.5621], ["O", 0.3489, 0.7953, 0.0046], ["O", 0.4361, 0.3342, 0.5309], ["O", 0.5581, 0.3583, 0.318], ["O", 0.3896, 0.5649, 0.0603], ["Nb", 0.6683, 0.919, 0.8343], ["O", 0.806, 0.0378, 0.2047], ["Nb", 0.048, 0.1391, 0.0289], ["O", 0.5755, 0.4144, 0.0714], ["O", 0.4231, 0.4121, 0.8794], ["O", 0.1646, 0.2007, 0.9465], ["O", 0.8929, 0.5969, 0.5183], ["O", 0.6633, 0.4772, 0.5032], ["O", 0.0496, 0.4008, 0.2943], ["Nb", 0.8813, 0.686, 0.2196], ["O", 0.3508, 0.0843, 0.2996], ["O", 0.9636, 0.968, 0.5019], ["O", 0.3616, 0.2015, 0.7963], ["Nb", 0.4419, 0.5365, 0.7656], ["Al", 0.2982, 0.4106, 0.5053], ["Nb", 0.593, 0.2996, 0.1762], ["Al", 0.9193, 0.5795, 0.6717], ["O", 0.2345, 0.5745, 0.2441], ["O", 0.7598, 0.1054, 0.506], ["Nb", 0.9165, 0.1119, 0.504], ["O", 0.5708, 0.4056, 0.7316], ["Nb", 0.6984, 0.9295, 0.1607], ["Nb", 0.0711, 0.6236, 0.4788], ["Nb", 0.0915, 0.5149, 0.1719], ["Al", 0.8523, 0.1792, 0.2201], ["Al", 0.6323, 0.0635, 0.5793], ["O", 0.2025, 0.9296, 0.5528], ["O", 0.8121, 0.8641, 0.8611], ["O", 0.4299, 0.663, 0.8429], ["O", 0.5813, 0.2177, 0.9184], ["Al", 0.6639, 0.4962, 0.6599], ["O", 0.0155, 0.6284, 0.3261], ["O", 0.681, 0.7078, 0.4993], ["Nb", 0.361, 0.8438, 0.836], ["Al", 0.9464, 0.8222, 0.8288], ["O", 0.9471, 0.5889, 0.1152], ["O", 0.273, 0.9671, 0.8406], ["O", 0.1421, 0.0003, 0.3416], ["Al", 0.26, 0.115, 0.8637], ["Al", 0.4759, 0.01, 0.3489], ["O", 0.6881, 0.026, 0.7262], ["Al", 0.3184, 0.8301, 0.5325], ["O", 0.7652, 0.7853, 0.1611], ["O", 0.5339, 0.1063, 0.4526], ["Al", 0.4324, 0.4307, 0.031], ["O", 0.6326, 0.7948, 0.7347], ["O", 0.545, 0.1715, 0.6563], ["O", 0.2079, 0.345, 0.6236], ["O", 0.2056, 0.5277, 0.4652], ["Nb", 0.5084, 0.2632, 0.7988], ["Nb", 0.1002, 0.9048, 0.2226], ["O", 0.0868, 0.1875, 0.4911], ["O", 0.2162, 0.7341, 0.8092], ["O", 0.9507, 0.2226, 0.116], ["O", 0.2418, 0.3188, 0.3906], ["O", 0.5923, 0.9185, 0.546], ["O", 0.3126, 0.5207, 0.6703], ["Nb", 0.3322, 0.634, 0.3778], ["Al", 0.5314, 0.4214, 0.4475], ["O", 0.7958, 0.515, 0.7137], ["O", 0.1635, 0.6344, 0.0473], ["O", 0.5008, 0.912, 0.864], ["O", 0.3767, 0.9274, 0.4305], ["O", 0.3914, 0.8241, 0.6695], ["Nb", 0.1077, 0.2619, 0.3312], ["O", 0.4062, 0.7069, 0.2532], ["Al", 0.7579, 0.592, 0.4551], ["Al", 0.1865, 0.1988, 0.6089], ["O", 0.9655, 0.682, 0.7752], ["Al", 0.0116, 0.0721, 0.7614], ["O", 0.2103, 0.8085, 0.1965], ["Al", 0.0618, 0.8938, 0.5875], ["O", 0.9648, 0.8252, 0.2575], ["O", 0.0531, 0.5244, 0.6216], ["O", 0.5549, 0.5992, 0.6608], ["O", 0.4306, 0.7226, 0.4878], ["Nb", 0.1069, 0.6634, 0.8908], ["O", 0.1215, 0.5117, 0.8347], ["O", 0.1724, 0.1938, 0.1981], ["Nb", 0.3425, 0.1723, 0.1527], ["O", 0.2218, 0.731, 0.4472], ["O", 0.0804, 0.9977, 0.0942], ["O", 0.1516, 0.1248, 0.7359], ["O", 0.5736, 0.9432, 0.258], ["O", 0.3041, 0.1363, 0.5363], ["O", 0.5114, 0.1618, 0.1708], ["O", 0.1216, 0.4122, 0.0748], ["Al", 0.2626, 0.0228, 0.4345], ["O", 0.3719, 0.3242, 0.1185], ["O", 0.6642, 0.9573, 0.0111], ["Al", 0.4461, 0.188, 0.5393], ["O", 0.4118, 0.5051, 0.4271], ["O", 0.0104, 0.9238, 0.7304], ["O", 0.9639, 0.086, 0.9031], ["Nb", 0.5674, 0.7714, 0.585], ["O", 0.7823, 0.6012, 0.3068], ["O", 0.936, 0.1905, 0.3473], ["Nb", 0.3153, 0.688, 0.1124], ["O", 0.0282, 0.7903, 0.9498]]}, "run_times": ["r²SCAN and HSE06 on the channel in our DFT code, 2 runs (3 to 12 atoms): 22 to 28 s each on 16 vCPUs (AMD EPYC, Intel Xeon).", "melt and quench of the film with PET-MAD, 16 runs (132 atoms): 2,175 to 5,385 s each on 4 vCPUs (AMD EPYC).", "relaxation of the sheet on the film with PET-MAD and D3, 16 runs (168 atoms): 297 to 723 s each on 4 vCPUs (AMD EPYC, Intel Xeon).", "r²SCAN+rVV10 relaxation of the stack in our DFT code, 16 runs (168 atoms): 68 to 136 s each on 16 vCPUs (AMD EPYC, Intel Xeon).", "melt, quench and vibrations of the glass with PET-MAD, on its energy's gradient, 6 runs (108 atoms): 4,153 to 4,322 s each on 4 vCPUs (AMD EPYC).", "r²SCAN relaxation of the glass in our DFT code, 6 runs (108 atoms): 162 to 330 s each on 16 vCPUs (AMD EPYC, Intel Xeon).", "levels of the glass in our DFT code, once with HSE06 and twice with dielectric-dependent PBE0, 6 runs (108 atoms): 221 to 320 s each on 16 vCPUs (AMD EPYC, Intel Xeon)."]}